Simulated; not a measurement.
{"what": "The passage of one K atom through monolayer 1H-TaS₂ with one S vacancy in the upper face.", "series": ["Metals through monolayer 1H-TaS₂ with one S vacancy in the upper face (the metal changes)", "K through openings in monolayer 1H-TaS₂ (the opening changes)", "K through sheets with one chalcogen vacancy in the upper face (the sheet changes)"], "method": "Plane-wave PAW DFT in our DFT code, with a smooth cutoff about 330 eV, Gaussian smearing of 0.1 eV, a dipole correction and a search for lower electronic states at each minimum and top. Structures, and every value that names no other method, are from rev-vdW-DF2 on a shifted 2×2 k-mesh, at its own lattice constant. The values of r²SCAN+rVV10, RPBE are single points at those structures, and not their own minima or saddles. RPBE has no dispersion. In our tests r²SCAN+rVV10 made cells of this sheet magnetic with no guest, which is probably false and makes that method's values noisy. Each value under energies includes the change that rev-vdW-DF2 gave on a shifted 4×4 k-mesh. The periodic cell is neutral, with one guest, and the sheet free-standing, with no substrate, metal film or field. Energies are static, with no zero-point or thermal terms, and with collinear spin and no spin–orbit coupling.", "search": "The learned potential PET-MAD-S 1.6 proposed the structures: it dropped the atom on up to ten spots of each face (or of one, where they're alike) and put it at 16 random places in the sheet, all within 2.5 Å of the defect's middle, and relaxed 14 ways through, of which 2 had their minima relaxed in DFT. The minima and tops given here were then relaxed in rev-vdW-DF2, with every atom free and the cell fixed, the tops by a climbing elastic band. The atom was also dropped into the widest channel in rev-vdW-DF2 itself. The path is the lowest over all those hops, which may be joined through copies by symmetry. Hops that looked far lower than the highest weren't climbed. No path was tried on which the atom stays behind in place of one of the sheet's, so a lower route may exist. The landings and the path were chosen on the coarser k-mesh. In choosing the deepest minimum, one more within 0.15 eV of the lowest was also compared on the finer one.", "lab_check": "The barriers are unchecked, as we found no measured one for a metal's passage through a known opening. Against related measurements, mostly on supported sheets or bulk crystals, r²SCAN+rVV10 missed two of our marks. Taking a top under the free atom's energy plus 0.3 eV as passable, it gave 4 of 5 reported outcomes (3 of them inferred with DFT's help), but not the only one that was blocked, Au at bilayer silica. For K on graphene it gave a binding 46% (0.46 eV) stronger, and a height just over 7% lower, than those on graphite, against marks of 25% and 7%. It met our marks on 6 bond lengths in graphene's holes (1.2% off on average; 4 are EXAFS fits of N-doped carbon powders) and on adatoms' sites and magnetism (5 of 6 right, but not Co's site).", "known_errors": "The search can miss a lower path or minimum. A second one, with other random starts and twice the effort, moved 5 of 58 random cases' barriers by over 0.1 eV: one down by 0.4 eV (53%), and four up by 8 to 14%. Another learned potential led DFT to a barrier over 0.1 eV lower in 2 of 27 (by 4 to 5%), and to such a deeper minimum in 1 of 28 (by 7% of its binding). Cells about twice as large moved 10 barriers by 0.05 eV on average (1.5% of their mean, but 45% of the smallest), and their binding energies by up to 7%, though the cases that depend most on the k-mesh weren't among them. In 4 cases VASP, on the same structures, differed by up to 0.02 eV in the barrier (at most 8%) and up to 0.13 eV in the binding energy (29% of that one).", "definitions": "A minimum counts if the guest has pulled none of the sheet's atoms from its place and lies within 3.3 Å of the defect's axis, or else only where no other was found. A landing is the lowest such one that an atom dropped from that side relaxed into, which can lie within the sheet, or at which the proposed paths stopped at over 2.1 Å from the middle on that side, if the way from there has the same top. A barrier is the path's top over that landing, so it leaves out the energy to get away again afterwards. The binding energy is the free atom's and the empty sheet's, less that of the deepest minimum that counts, which needn't lie on the path. A height is over the sheet's middle plane, as that lies about the atom. The solid metal is bcc K.", "empty_sheet": {"cell": "Ta16S31", "unstrained_lattice_constant_A": 3.325, "faces_are_alike": false, "widest_straight_channel_radius_to_the_nuclei_A": 1.9, "cell_moment_muB": {"rev-vdW-DF2": 0.0, "r²SCAN+rVV10": 0.07, "RPBE": 0.0}, "work_function_of_the_upper_face_eV": 5.92, "about": "This is the lowest form that was found from starts near the plain cut. One whose atoms have hopped to other sites could be lower.", "largest_move_as_the_opening_relaxed_A": 0.66}, "free_atom_moment_muB": {"rev-vdW-DF2": 1.0, "r²SCAN+rVV10": 1.0, "RPBE": 1.0}, "energies": {"barrier_from_above_eV": {"rev-vdW-DF2": 6.54, "r²SCAN+rVV10": 6.84, "RPBE": 6.7}, "barrier_from_below_eV": {"rev-vdW-DF2": 6.57, "r²SCAN+rVV10": 6.91, "RPBE": 6.72}, "binding_energy_eV": {"rev-vdW-DF2": 3.05, "r²SCAN+rVV10": 3.33, "RPBE": 2.68}, "top_over_the_free_atom_eV": {"rev-vdW-DF2": 3.52, "r²SCAN+rVV10": 3.58, "RPBE": 4.04}, "deepest_minimum_over_the_solid_metal_eV": {"rev-vdW-DF2": -2.22}, "top_over_the_solid_metal_eV": {"rev-vdW-DF2": 4.35}, "deepest_minimum_over_an_adatom_on_the_perfect_sheet_eV": {"rev-vdW-DF2": 0.36, "r²SCAN+rVV10": 0.18, "RPBE": 0.32}, "top_over_an_adatom_on_the_perfect_sheet_eV": {"rev-vdW-DF2": 6.92, "r²SCAN+rVV10": 7.09, "RPBE": 7.03}}, "rates": {"about": "log₁₀ of the passages a second of an atom at the upper landing, by Arrhenius's law with an assumed, and not calculated, attempt frequency of 10¹³ per second. It leaves out getting away on the far side, and the atom's leaving by easier ways.", "at_100_C": {"rev-vdW-DF2": -75.3, "r²SCAN+rVV10": -79.4, "RPBE": -77.5, "spread_in_decades": 4.1}, "at_400_C": {"rev-vdW-DF2": -36.0, "r²SCAN+rVV10": -38.2, "RPBE": -37.2, "spread_in_decades": 2.2}}, "landing_from_above": {"nearest_neighbours_A": {"S": [3.59, 3.59, 3.6, 3.62, 3.62, 3.63], "Ta": [3.93, 3.94, 3.94]}, "guest_hirshfeld_moment_muB": 0.0, "guest_bader_charge_e": 0.88, "largest_move_of_a_sheet_atom_A": 0.11, "cell_moment_muB": {"rev-vdW-DF2": 0.0, "r²SCAN+rVV10": 0.0, "RPBE": 0.0}, "work_function_of_the_upper_face_eV": 4.84}, "landing_from_below": {"height_A": -3.75, "nearest_neighbours_A": {"S": [3.1, 3.11, 3.11]}, "guest_hirshfeld_moment_muB": 0.0, "guest_bader_charge_e": 0.89, "largest_move_of_a_sheet_atom_A": 0.1, "cell_moment_muB": {"rev-vdW-DF2": 0.0, "r²SCAN+rVV10": 0.29, "RPBE": 0.0}, "work_function_of_the_upper_face_eV": 5.86}, "top_of_the_path": {"height_A": -0.29, "nearest_neighbours_A": {"S": [2.7, 2.77, 2.85, 2.92], "Ta": [3.22, 3.26, 3.48, 3.53, 3.88]}, "guest_hirshfeld_moment_muB": 0.0, "guest_bader_charge_e": 0.71, "sheet_bonds_opened": ["S–Ta from 2.38 to 5.47 Å", "S–Ta from 2.42 to 4.34 Å", "S–Ta from 2.50 to 3.98 Å", "S–Ta from 2.50 to 4.78 Å"], "sheet_bonds_made": ["S–Ta from 3.93 to 2.58 Å", "S–Ta from 3.88 to 2.45 Å", "S–Ta from 5.07 to 2.56 Å"], "largest_move_of_a_sheet_atom_A": 2.58, "cell_moment_muB": {"rev-vdW-DF2": 0.0, "r²SCAN+rVV10": 0.0, "RPBE": 0.0}, "work_function_of_the_upper_face_eV": 5.5, "energy_of_bending_the_sheet_alone_eV": 5.42}, "lower_minimum_away_from_the_opening": {"under_the_deepest_that_counts_eV": 0.1, "height_A": 3.94, "from_the_axis_A": 3.95, "nearest_neighbours_A": {"S": [3.0, 3.1, 3.11]}}, "path": {"about": "From above to below, in rev-vdW-DF2, without the finer mesh. Energies count from the landing from above, and the images' include the smearing's entropy.", "steps": [{"minimum_eV": 0.0, "nearest_neighbours_A": {"S": [3.59, 3.59, 3.6, 3.62, 3.62, 3.63], "Ta": [3.93, 3.94, 3.94]}}, {"hop": "climbed", "top_eV": 6.53, "images_height_A": [2.8, 2.28, 2.23, 1.16, -0.29, -2.65, -3.88, -3.79, -3.83], "images_eV": [0.0, 1.18, 2.4, 5.18, 6.56, 4.73, 2.4, 0.95, -0.01], "images_cell_moment_muB": [0, 0, 0, 0, 0, 0, 0, 0, 0]}, {"minimum_eV": -0.02, "height_A": -3.83, "nearest_neighbours_A": {"S": [3.11, 3.14, 3.15], "Ta": [3.85]}}, {"hop": "not climbed, as it looked far lower than the highest"}, {"minimum_eV": -0.03, "height_A": -3.75, "nearest_neighbours_A": {"S": [3.1, 3.11, 3.11]}}], "crosses_this_far_from_the_axis_A": 1.3, "higher_paths_tops_eV": [6.71]}, "structures": {"about": "Cartesian positions in Å, from rev-vdW-DF2, of the guest and of 24 of the sheet's atoms about its way.", "cell": [[13.302, 0.0, 0.0], [-6.651, 11.52, 0.0], [0.0, 0.0, 17.0]], "empty": ["Ta -1.92 1.11 -0.05", "S 0.00 0.00 -0.91", "S -1.64 2.89 1.57", "S -1.68 2.93 -1.62", "Ta 1.60 -4.81 0.00", "Ta 0.00 -2.22 -0.06", "S 1.67 -2.86 1.57", "S 1.70 -2.92 -1.63", "Ta 1.93 1.11 -0.06", "S 3.31 -0.02 1.57", "S 3.38 -0.01 -1.63", "Ta 0.00 3.83 -0.02", "S 1.64 2.88 1.57", "S 1.68 2.93 -1.63", "Ta 3.33 -1.92 -0.02", "Ta 4.97 1.02 0.00", "Ta 3.36 3.80 0.00", "S 5.00 2.89 1.59", "S 5.01 2.90 -1.59", "S -3.32 -0.02 1.57", "S -3.37 -0.01 -1.62", "Ta -3.32 -1.92 -0.02", "S -1.67 -2.86 1.57", "S -1.70 -2.92 -1.63"], "landing_from_above": ["K 0.02 0.02 3.10", "Ta -1.92 1.11 -0.15", "S 0.00 0.00 -1.00", "S -1.62 2.83 1.55", "S -1.69 2.97 -1.65", "Ta 1.61 -4.81 0.02", "Ta 0.00 -2.22 -0.14", "S 1.65 -2.82 1.56", "S 1.72 -2.95 -1.65", "Ta 1.92 1.11 -0.16", "S 3.26 -0.02 1.55", "S 3.41 -0.02 -1.65", "Ta 0.00 3.85 -0.03", "S 1.62 2.83 1.55", "S 1.69 2.97 -1.65", "Ta 3.32 -1.92 -0.03", "Ta 4.96 1.01 0.02", "Ta 3.36 3.80 0.02", "S 5.00 2.88 1.61", "S 5.02 2.89 -1.56", "S -3.26 -0.02 1.56", "S -3.41 -0.02 -1.65", "Ta -3.32 -1.92 -0.03", "S -1.65 -2.82 1.56", "S -1.72 -2.95 -1.65"], "landing_from_below": ["K 1.10 -0.62 -3.64", "Ta -1.94 1.12 -0.01", "S 0.00 0.00 -0.81", "S -1.64 2.90 1.59", "S -1.67 2.91 -1.62", "Ta 1.60 -4.81 -0.01", "Ta -0.01 -2.23 0.01", "S 1.70 -2.87 1.59", "S 1.69 -2.91 -1.62", "Ta 1.93 1.13 0.01", "S 3.34 -0.02 1.58", "S 3.37 0.00 -1.62", "Ta 0.00 3.83 -0.02", "S 1.65 2.91 1.59", "S 1.67 2.91 -1.63", "Ta 3.33 -1.92 -0.01", "Ta 4.98 1.02 -0.01", "Ta 3.36 3.80 -0.02", "S 5.01 2.90 1.56", "S 5.01 2.89 -1.61", "S -3.34 -0.03 1.59", "S -3.36 -0.01 -1.62", "Ta -3.33 -1.92 -0.02", "S -1.70 -2.88 1.59", "S -1.68 -2.89 -1.62"], "top_of_the_path": ["K 1.23 0.31 -0.57", "Ta -2.16 1.06 -0.24", "S -1.15 -0.81 -1.20", "S -1.41 2.74 1.27", "S -1.96 2.88 -1.85", "Ta 1.67 -4.94 0.24", "Ta -0.12 -2.53 0.13", "S 1.57 -2.98 1.89", "S 1.79 -2.85 -1.30", "Ta 2.77 2.99 -1.62", "S 3.36 -0.09 1.38", "S 3.52 0.81 -2.04", "Ta -0.15 3.94 -0.59", "S 1.75 2.87 0.56", "S 0.87 3.23 -2.84", "Ta 3.40 -2.25 0.51", "Ta 5.09 0.98 0.06", "Ta 3.84 4.00 0.82", "S 5.23 2.62 2.04", "S 5.18 3.06 -1.19", "S -3.30 -0.07 1.50", "S -3.78 0.07 -1.77", "Ta -3.25 -1.93 -0.22", "S -1.76 -2.86 1.76", "S -1.67 -3.45 -1.57"]}, "run_times": ["relaxation with rev-vdW-DF2 in our DFT code (3 atoms): 9 s on 8 vCPUs (AMD EPYC).", "starting structures, relaxed by the learned potential PET-MAD-S 1.6 (47 atoms): 53 s on 4 vCPUs (AMD EPYC).", "rev-vdW-DF2 relaxations in our DFT code, with searches for lower electronic states, 23 runs (47 to 48 atoms): 70 to 150 s each on 16 vCPUs (AMD EPYC).", "a search for resting places and paths, by the learned potential PET-MAD-S 1.6 (48 atoms): 486 s on 8 vCPUs (AMD EPYC).", "rev-vdW-DF2 climbing elastic band in our DFT code, with a search for lower electronic states at its top, 2 runs (48 atoms): 331 to 589 s each on 16 vCPUs (AMD EPYC).", "single points in our DFT code, with searches for lower electronic states, by rev-vdW-DF2, r²SCAN+rVV10, RPBE, 6 runs (1 to 48 atoms): 31 to 1,058 s each on 16 vCPUs (AMD EPYC, Intel Xeon).", "single points in our DFT code, with searches for lower electronic states, by rev-vdW-DF2 (47 atoms): 80 s on 16 vCPUs (AMD EPYC).", "rev-vdW-DF2 relaxation of the solid metal in our DFT code (1 atoms): 12 s on 8 vCPUs (AMD EPYC)."]}